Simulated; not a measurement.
{"formula": "Hf2N", "space_group": "I4_1/amd", "property": "plasma frequency and Fermi velocity", "method": {"name": "r²SCAN", "program": "The DFT code and BoltzTraP2 26.3.1", "known_error": "In our tests on 28 metals, its plasma frequencies missed the measured ones by 13% in the median and were mostly too high, most of all in the magnets Fe and FeSn, at 1.7 and 2.6 times the measured."}, "notes": ["BoltzTraP2 interpolated the bands from 528 irreducible k-points. The sums over the Fermi surface are at 300 K, without spin–orbit coupling. The plasma frequency is Drude's, unscreened. All electrons are taken to have one mean free path λ, which isn't calculated. Correlations that make electrons heavier are left out."], "caution": "The crystal's structure or ground state is in some doubt; see the notes after the results.", "values": {"plasma_frequency_eV": 3.63, "rms_fermi_velocity_1e5_m_per_s": 4.21, "resistivity_times_mean_free_path_1e-16_ohm_m2": 17.2, "lowest_plasma_frequency_eV": 3.41, "highest_plasma_frequency_eV": 4.02, "resistivity_times_mean_free_path_along_best_axis_1e-16_ohm_m2": 17.1, "resistivity_times_mean_free_path_along_worst_axis_1e-16_ohm_m2": 17.4}, "structure": {"origin_choice": 2, "cell": {"a": 4.457, "c": 9.388}, "sites": [["Hf", "8e", 0, 0.25, 0.111], ["N", "4a", 0, 0.75, 0.125]], "relaxed_in": "r²SCAN", "starting_structure": "a calculated one from the Alexandria database"}, "ground_state": {"method": "r²SCAN", "program": "dft", "energy_above_hull_meV_per_atom": 40, "magnetic_order": "none"}, "notes_on_the_results": {"notes": ["The plasma frequency is 3.41 eV in the ab plane and 4.02 along c, with a root mean square of 3.63. On their own k-mesh, these sums have 0.44 states per eV and atom at the Fermi level.", "The resistivity times λ is 17.1 × 10⁻¹⁶ Ω m² in the ab plane and 17.4 along c, with a harmonic mean of 17.2.", "The remaining notes are on the crystal's structure and ground state.", "Another structure of this formula, one from OQMD in space group Pnnm, lies 34 meV per atom below the crystal."]}, "run_times": {"this_property": ["r²SCAN single point with band energies, 4 runs (6 atoms, 600 k-points): from 13 s (bands at 89 k-points) to 23 s (bands at 320 k-points) on 4 vCPUs (AMD EPYC), summing to 75 s.", "r²SCAN single point with band energies (6 atoms, 600 k-points, bands at 528 k-points): 12 s on 16 vCPUs (AMD EPYC).", "BoltzTraP2, band interpolation and Boltzmann transport, 3 runs (6 atoms, 3 bands): from 7 s (89 irreducible k-points) to 8 s (528 irreducible k-points) on 4 vCPUs (AMD EPYC), summing to 23 s.", "Together these used 9.7 vCPU-minutes."]}}